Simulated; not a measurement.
{"formula": "CePaSi2O8", "space_group": "I-4m2", "property": "effective masses", "method": {"name": "r²SCAN without spin–orbit coupling or phonons, as the bare bands' conductivity masses, averaged over each edge's carriers at 300 K", "program": "The DFT code and BoltzTraP2 26.3.1"}, "notes": ["A carrier's mass is the harmonic mean over directions.", "The distance to the next band is the least at one k-point, among the states within 0.1 eV of the edge.", "The masses are averaged over magnetic domains.", "A density-of-states mass is that of one band with both spins which would hold as many carriers.", "The moments are held in their order, which a real crystal may have lost at 300 K. Another order, even of nearly the same energy, can halve or double a heavy mass.", "Values are capped at 50 mₑ. A heavier mass is only rough, and the interpolation's noise can make it far too light.", "In reality an actinide's 5f bands are much changed by spin–orbit coupling and by correlation, which are left out, so the figures for any edge that is made of them are only a rough guide.", "Coordinates of k are in the reciprocal axes of the conventional cell.", "The remaining notes are on the crystal's structure and ground state.", "Few compounds of Pa have been made, so a missing competing phase is likelier than usual.", "r²SCAN leaves the 4f electron of trivalent Ce at the Fermi level, which can make an insulator a metal. A partly filled 4f shell has several states in r²SCAN, and a calculation can end in one that is up to 0.1 eV per atom above the lowest.", "Beside the open 4f shell of trivalent Ce, Eu or Yb, the gap in r²SCAN usually opens at the 4f levels, and was 4 to 8 times too narrow in our tests on five oxides.", "r²SCAN can choose the wrong magnetic order, or give one to a crystal that really has none."], "caution": "Some of these results are doubtful; see the notes after them.", "values": {"electron_mass_mₑ": 12, "electron_masses_by_direction_mₑ": {"in the ab plane": 17, "along c": 8.0}, "electron_density_of_states_mass_mₑ": 8.8, "effective_density_of_conduction_states_at_300_K_per_cm3": 6.5e+20, "conduction_bottom_at": "zone-boundary point k = (0.5, 0, 0.5)", "distance_to_the_next_conduction_band_of_its_spin_eV": 0.12, "distance_to_the_conduction_bottom_of_the_other_spin_eV": 0.33, "hole_mass_mₑ": 44, "hole_masses_by_direction_mₑ": {"in the ab plane": 31, "along c": "over 50"}, "hole_density_of_states_mass_mₑ": 16, "effective_density_of_valence_states_at_300_K_per_cm3": 1.7e+21, "valence_top_at": "zone-boundary point k = (0.5, 0.5, 0)", "distance_to_the_next_valence_band_of_its_spin_eV": "over 3", "distance_to_the_valence_top_of_the_other_spin_eV": "over 3"}, "structure": {"cell": {"a": 7.042, "c": 6.238}, "sites": [["Ce", "2a", 0, 0, 0], ["Pa", "2c", 0, 0.5, 0.25], ["Si", "2b", 0, 0, 0.5], ["Si", "2d", 0, 0.5, 0.75], ["O", "8i", 0.1837, 0, 0.6616], ["O", "8i", 0.3268, 0, 0.0767]], "relaxed_in": "r²SCAN", "starting_structure": "a calculated one from the Alexandria database"}, "ground_state": {"method": "r²SCAN", "program": "dft", "energy_above_hull_meV_per_atom": 35, "magnetic_order": "ferromagnetic", "kind_of_order_is_decided_in_this_method": false}, "notes_on_the_results": {"notes": ["Holes, whose edge lies at the zone-boundary point k = (0.5, 0.5, 0): 31.0 mₑ in the ab plane and 320 along c, with a harmonic mean of 44.3. Their density-of-states mass, that of one band with both spins which would hold as many carriers as all their valleys do, is 16.4 mₑ. At the edge's own wavevector, the next band of its spin lies 3.71 eV lower. Among the states within 0.1 eV of the edge, that vertical distance falls to about 3.15 eV. The other spin's edge lies about 3.22 eV lower.", "HSE06 puts the conduction bottom near k = (0.44, 0.44, 0.5), so the electrons' masses may differ from these.", "HSE06 puts the valence top at zone-boundary point k = (1, 0, 0), so the holes' masses may differ from these.", "The gap of these bands, 0.10 eV, is well under HSE06's, 1.21, so their edges may be other states than the real ones, or have other shapes.", "The conduction band may be cerium's 4f, which r²SCAN misplaces.", "The remaining notes are on the crystal's structure and ground state.", "A distortion to a lower symmetry shifts atoms by up to 0.01 Å, which is averaged out in the structure that is given."], "on_the_method": {"known_error": "We have no test on magnets or on bands as narrow as its electrons' and holes', whose masses depend strongly on the functional, and whose real carriers often hop as small polarons."}}, "run_times": {"this_property": ["r²SCAN single point with band energies, 4 runs (12 atoms, 256 k-points, spin-polarised): from 30 s (bands at 152 k-points) to 68 s (bands at 320 k-points) on 16 vCPUs, summing to 3.1 min.", "BoltzTraP2, band interpolation and Boltzmann transport (12 atoms, 9 bands, 212 irreducible k-points): 6 s on 4 vCPUs (AMD EPYC).", "Together these used 50 vCPU-minutes."]}}